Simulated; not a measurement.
{"formula": "K2UO4", "space_group": "I4/mmm", "property": "point defect", "of": {"defect": "interstitial O"}, "method": {"name": "HSE06 supercell at one k-point, with the atoms held where r²SCAN left them after a search in PBEsol, and corrected for its size", "program": "VASP 6.6.1, with our DFT code for the band gap and the permittivities, and pydefect 0.10.1 for the correction"}, "notes": ["Charges from 0 to −2 were calculated, in a supercell of 49 atoms whose images lie 9.5 Å apart. There, at one mean-value k-point, away from Γ, VASP relaxed nine defect structures with PBEsol, and then, with r²SCAN, the best at each charge that the defect held. A relaxation stops, often at its first step in the second functional, once it is predicted to gain under 4 meV more in the first or 8 meV in the second, and that gain is counted. One that runs out of steps may have up to 50 meV left. The size correction (after Kumagai and Oba) uses a static permittivity of 6.1 to 14.8 by axis.", "Only its likeliest places were calculated, so a lower one may have been missed. Only the nearest neighbours are listed, so longer bonds may be left out.", "The remaining notes are on the crystal's structure and ground state.", "Where empty 5f levels set the gap, that in r²SCAN can be far narrower than a hybrid functional's, and we haven't tested it against measurement.", "With spin–orbit coupling a gap in r²SCAN is usually too narrow, so it needn't be nearer the real one than the gap without."], "caution": "Some of these results are doubtful; see the notes after them.", "values": {"host_band_gap_eV": 3.92, "stable_charges": [0, -2], "further_charges_may_be_stable": true, "transition_levels": [{"charges": "0/-2", "above_valence_band_eV": 3.22, "below_conduction_band_eV": 0.7}]}, "structure": {"cell": {"a": 4.34, "c": 13.2}, "sites": [["K", "4e", 0, 0, 0.3491], ["U", "2a", 0, 0, 0], ["O", "4c", 0, 0.5, 0], ["O", "4e", 0, 0, 0.146]], "relaxed_in": "r²SCAN", "starting_structure": "a measured one from the Crystallography Open Database"}, "ground_state": {"method": "r²SCAN", "program": "our DFT code", "energy_above_hull_meV_per_atom": 0, "magnetic_order": "none"}, "notes_on_the_results": {"notes": ["VASP then ran HSE06 on three of the defect's structures and on the perfect cell, with the atoms held. Those are the states that were stable in r²SCAN or might become so, and the hybrid hasn't tested any other charge. The valence-band top is the perfect cell's highest level, moved by r²SCAN's step from its k-point to the true top, and the gap of 3.9 eV is HSE06's by our DFT code. These values leave out spin–orbit coupling, which narrows the ground state's gap by 0.57 eV.", "As the Fermi level rises through the gap, the defect's charge goes from 0 to −2. (0/−2) lies 3.22 eV above the valence-band top and 0.70 eV below the conduction-band bottom. It takes more than one electron at once (negative U), and there the charge −1 lies 0.62 eV higher. No positive state was found to be stable in the gap.", "Counting from the valence-band top, the study from r²SCAN's energies, in the same gap, has (0/−2) at 2.97 eV.", "At a charge of −2, it has 2 U at 2.12 to 2.36 Å, 1 O at 2.43 Å and 2 K at 2.61 Å, and one O atom has moved 1.2 Å away from it. At a charge of 0, it has 1 O at 1.47 Å, and one O atom has moved 0.8 Å away from it.", "At a charge of 0, HSE06 leaves a force of 1.3 eV/Å, net of any in the perfect cell, on an atom, so that state might gain up to some tenths of an eV by relaxing.", "Much of the conduction-band bottom lies on U, whose 5f levels r²SCAN misplaces, so the defect's levels are less sure than usual. No run was made at a positive charge, since the search stops where PBEsol shows no level of the defect's own for more holes, so such a state isn't ruled out.", "HSE06 often makes so wide a gap too narrow, by a few tenths of an eV or, in the widest, by over 2 eV, so levels may lie further from one edge or both than is given, and one just inside the true gap may be missed."], "on_the_method": {"known_error": "This sort of defect wasn't checked systematically, but donors' levels deeper than 0.1 eV were 0.3 eV from measured ones on average, and anion vacancies' 0.5 eV."}}, "run_times": {"this_property": ["Our DFT code, r²SCAN single point (7 atoms, 72 k-points): 5 s on 4 vCPUs (AMD EPYC).", "Our DFT code, HSE06 single point (7 atoms, 72 k-points): 16 s on 16 vCPUs (AMD EPYC).", "Our DFT code, r²SCAN single point with band energies (7 atoms, 147 k-points, bands at 4 k-points): 8 s on 4 vCPUs (AMD EPYC).", "Our DFT code, r²SCAN DFPT Γ-point phonons, permittivity and Born charges with their ground state (7 atoms, 147 k-points, 256-point k-mesh for the field's response in a reduced basis, 576-point k-mesh for the sum of the electric susceptibility): 1.9 min on 16 vCPUs (AMD EPYC).", "pydefect, finite-size charge corrections, 8 runs: 2 to 3 s each on 4 vCPUs (AMD EPYC), summing to 21 s.", "Its runs, timed or not, include those on the perfect crystal, and the semilocal search for the defect's structures."]}}